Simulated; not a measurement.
{"formula": "Ti3V3Ga2", "space_group": "R32", "property": "altermagnetism and spin splitting", "method": {"name": "r²SCAN", "program": "dft", "known_error": "Its classing of a given order agreed with a second analysis for all 137 antiferromagnets in our tests, so it is as sure as the calculated order and structure."}, "notes": ["The remaining notes are on the crystal's structure and ground state.", "r²SCAN can give a metal moments that are too large, or that the real one lacks, and can choose the wrong order."], "caution": "The crystal's structure or ground state is in some doubt; see the notes after the results.", "structure": {"cell": {"a": 6.996, "c": 8.575}, "sites": [["Ti", "9d", 0.7455, 0, 0], ["V", "9e", 0.2498, 0, 0.5], ["Ga", "6c", 0, 0, 0.2521]], "relaxed_in": "r²SCAN", "starting_structure": "a calculated one from the Open Quantum Materials Database"}, "values": {"is_altermagnet": false, "largest_spin_moment_within_a_sphere_μB": 1.38}, "ground_state": {"method": "r²SCAN", "program": "dft", "energy_above_hull_meV_per_atom": 51, "magnetic_order": "antiferromagnetic"}, "notes_on_the_results": {"notes": ["In the calculated order, spins are opposed in 1/4 of the V–V pairs at 3.03 Å. The real crystal's pattern can be another.", "It isn't an altermagnet, since a translation takes one spin's atoms to the other's, which makes the two spins' bands the same at every k-point. None of the orders that were searched is one.", "The remaining notes are on the crystal's structure and ground state.", "In its magnetic order, a distortion shifts atoms by up to 0.05 Å, which is averaged out in the structure that is given."]}}